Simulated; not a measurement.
{"formula": "Zn2In2S5", "space_group": "R3m", "property": "an insulator's gap by GW with its levels iterated, and r²SCAN's screening held", "method": {"name": "evGW₀, starting from the crystal as relaxed in r²SCAN+rVV10", "program": "VASP 6.6.1; our DFT code", "as_run": ["evGW₀, by VASP on top of our DFT code's G₀W₀, on the structure that r²SCAN+rVV10 relaxed in our DFT code, without spin–orbit coupling or phonons. The levels in G are iterated, while the orbitals and the screening stay r²SCAN's."], "by_quantity": ["band gap, least direct gap: evGW₀"], "in_general": "The quasiparticle levels are put back into the Green's function until they reproduce themselves, while the orbitals and the screening stay r²SCAN's. That suits s and p semiconductors, and fails where r²SCAN's bands are poor. Spin–orbit coupling and phonons are left out. On nine simple solids it missed measured gaps, with phonons' effect removed, by 0.1 eV on average and 0.4 at worst. Our DFT code calculates the first step and VASP the further cycles. Our own scripts extrapolate the first step in plane waves and k-points, add the cycles' change, and interpolate onto denser bands."}, "notes": ["evGW₀, by VASP on top of our DFT code's G₀W₀, on the structure that r²SCAN+rVV10 relaxed in our DFT code, without spin–orbit coupling or phonons. The levels in G are iterated, while the orbitals and the screening stay r²SCAN's."], "values": {"band_gap_by_evGW₀_in_eV": 1.25, "least_direct_gap_by_evGW₀_in_eV": 1.25}, "structure": {"cell": {"a": 3.864, "c": 45.492}, "sites": [["Zn", "3a", 0, 0, 0], ["Zn", "3a", 0, 0, 0.1691], ["In", "3a", 0, 0, 0.407], ["In", "3a", 0, 0, 0.585], ["S", "3a", 0, 0, 0.0961], ["S", "3a", 0, 0, 0.2233], ["S", "3a", 0, 0, 0.3522], ["S", "3a", 0, 0, 0.4886], ["S", "3a", 0, 0, 0.951]], "relaxed_in": "r²SCAN+rVV10", "starting_structure": "a calculated one from the Materials Project"}, "notes_on_the_results": {"notes": ["Band gap by evGW₀: 1.25 eV, direct, at Γ.", "Between the two edge states r²SCAN gives a gap of 0.38 eV, one step of GW from it gives 1.10 and evGW₀ gives 1.25.", "One step keeps only the share Z of the correction, 0.74 at the top and 0.78 at the bottom, and iterating the levels restores part of the rest.", "Convergence: the first step is our DFT code's, extrapolated in its k-mesh and basis, with a remainder that is fitted to higher cutoffs in small cells. What the cycles add to it is VASP's, on 16 k-points with the screening cut off at 100 eV. The numerical error is about ±0.08 eV, its largest part from the first step's extrapolations.", "Spin–orbit coupling changes r²SCAN's gap by under 0.02 eV, which isn't included."], "on_the_method": {"caveats": ["The numerical error is about ±0.08 eV, its largest part from the first step's extrapolations."], "uncertainty_of_the_calculation": {"band gap": "0.08 eV"}}}, "run_times": {"this_calculation": ["Our DFT code, G₀W₀@r²SCAN quasiparticle energies with their ground state, 5 runs (9 atoms): from 5 s (4 k-points, 485 bands, 100 eV screening cutoff) to 34 s (4 k-points, 1,923 bands, 260 eV screening cutoff) on 4 vCPUs (AMD EPYC), summing to 78 s.", "Our DFT code, G₀W₀@r²SCAN quasiparticle energies with their ground state, 2 runs (9 atoms, 485 bands, 100 eV screening cutoff): 20 s (64 k-points) and 79 s (128 k-points) on 16 vCPUs (Intel Xeon).", "Our DFT code, G₀W₀@r²SCAN quasiparticle energies with their ground state (9 atoms, 392 k-points, 485 bands, 100 eV screening cutoff): 2.3 min on 60 vCPUs (AMD EPYC).", "Our DFT code, r²SCAN+rVV10 single point with band energies, 2 runs (9 atoms, 128 k-points): 6 s (bands at 16 k-points) and 9 s (bands at 44 k-points) on 4 vCPUs (AMD EPYC).", "Our DFT code, r²SCAN single point, 2 runs (9 atoms): 4 s (64 k-points) and 8 s (200 k-points) on 4 vCPUs (AMD EPYC).", "Our DFT code, r²SCAN single point with band energies, 3 runs (9 atoms, 128 k-points): from 6 s (bands at 1 k-point) to 14 s (bands at 88 k-points) on 4 vCPUs (AMD EPYC), summing to 27 s.", "Our DFT code, r²SCAN+SOC single point with band energies (9 atoms, 100 k-points, with a search for the band edges over many further k-points): 58 s on 16 vCPUs (Intel Xeon)."]}}